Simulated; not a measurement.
{"formula": "Cd2Os(CN)6", "space_group": "P-31m", "property": "electronic permittivity and Born charges", "method": {"name": "HSE06 perturbation theory, with the ions held, on the structure from r²SCAN", "program": "dft", "known_error": "In our tests of HSE06 on 19 crystals without moments, the electronic permittivity was typically 2% from the measured one, and at worst 35% too low."}, "notes": ["The indices and the reflectance, at normal incidence, hold well below the gap and above the vibrations, and the polarisability is by Clausius and Mossotti's relation. A single permittivity is a mean over directions, and the single index and the reflectance follow from the mean electronic permittivity. The principal indices are listed lowest first, and the birefringence is their spread.", "Tensors have x along a and y in the plane of a and b, and a Born tensor is that of the atom at its site's listed position, with a row for each direction of the field.", "The structure's stability wasn't tested in HSE06.", "The values leave out spin–orbit coupling.", "The remaining notes are on the crystal's structure and ground state.", "The gap in r²SCAN is typically 20 to 30% too narrow, by our tests.", "With spin–orbit coupling a gap in r²SCAN is usually too narrow, so it needn't be nearer the real one than the gap without."], "structure": {"cell": {"a": 6.363, "c": 6.616}, "sites": [["Cd", "2c", "1/3", "2/3", 0], ["Os", "1b", 0, 0, 0.5], ["C", "6k", 0.2501, 0, 0.3153], ["N", "6k", 0.3864, 0, 0.1956]], "relaxed_in": "r²SCAN", "starting_structure": "a calculated one from the Open Quantum Materials Database"}, "values": {"electronic_permittivity": 3.6, "refractive_index": 1.9, "principal_refractive_indices": [1.853, 1.853, 1.985], "birefringence": 0.132, "reflectance_below_the_gap": 0.096, "electronic_polarisability_Å3_per_formula_unit": 25.7, "electronic_permittivity_tensor": [[3.43, 0, 0], [0, 3.43, 0], [0, 0, 3.94]], "born_charges_e": [{"site": "Cd", "mean": 2.9, "tensor": [[2.74, 0, 0], [0, 2.74, 0], [0, 0, 3.24]]}, {"site": "Os", "mean": -3.44, "tensor": [[-3.32, 0, 0], [0, -3.32, 0], [0, 0, -3.69]]}, {"site": "C", "mean": 1.43, "tensor": [[2.19, 0, -1.44], [0, 0.39, 0], [-1.5, 0, 1.7]]}, {"site": "N", "mean": -1.82, "tensor": [[-2.21, 0, 1.64], [0, -1.08, 0], [1.34, 0, -2.16]]}]}, "ground_state": {"method": "r²SCAN", "program": "dft", "energy_above_hull_meV_per_atom": 114, "magnetic_order": "none"}, "run_times": {"this_property": ["HSE06 single point (15 atoms, 3×3×3 k-mesh): 8 s on 16 vCPUs (AMD EPYC).", "HSE06 DFPT permittivity and Born charges with their ground state (15 atoms, 3×3×3 k-mesh, further k-points of its own for the field's response): 83 s on 16 vCPUs (Intel Xeon).", "Together these used 24 vCPU-minutes."]}}